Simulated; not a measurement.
{"series": "A free film of monoclinic (P2₁/c) HfO2 with (111) faces, at its crystal's own lattice, with 4 × (H2O taken up) on each face of the cell", "what_changes": "the thickness", "about": "These values are gathered from the members' own records, and the series may have further members that aren't given here. A pair of members is compared in the methods that have both. The methods disagree on it if two put it in opposite orders, each by more than any stated margin, and it's otherwise too close to tell if one is within that margin. Signs are counted likewise. A percentage is null where the mean size is within the margin. Agreement between methods doesn't show that they're right.", "quantities": [{"quantity": "the mean surface energy of its two faces, against free H2O at 0 K, in J/m²", "methods_and_checks": ["Single points, in VASP unless another code is named, on r²SCAN+rVV10 structures that the learned potential PET-MAD searched, at 0 K with static nuclei. One-shot HSE06 is HSE06's energy and levels on r²SCAN+rVV10's orbitals, without self-consistency. r²SCAN+rVV10's adsorption energies of water, with no vibrations, against 10 heats measured on oxides' powders: 39% off on average (our mark is 25%), and 10 are too large in size; the changes between them are 59% off (mark 50%), and 26 of 33 go the right way. This missed our marks. r²SCAN+rVV10's adsorption energies of water and ammonia, with no vibrations, against 6 from thermal desorption off single faces of TiO2 and MgO: 24% off on average (our mark is 25%), and 5 are too large in size; the changes between them are 40% off (mark 50%), and 6 of 6 go the right way. This met our marks. r²SCAN+rVV10's surface energies with water, against 7 measured on powders: 62% off on average (our mark is 25%), and 0 are too large in size; the changes between them are 92% off (mark 50%), and 13 of 17 go the right way. This missed our marks. A search with twice the effort, from another seed, found a lower form, by over 0.02 J/m², in 3 of 34 films with an ending or moved ions that keep their phase. The largest gain was 0.09 J/m², or 8% of their mean surface energy. The records give the forms so found, but a film with no such start may have missed as much."], "members": [{"member": "2 layers", "r²SCAN+rVV10": -0.166, "r²SCAN": -0.192, "PBEsol": -0.246, "LDA": -0.542, "one-shot HSE06": -0.067, "HSE06": -0.074}, {"member": "3 layers", "r²SCAN+rVV10": -0.164, "r²SCAN": -0.196, "PBEsol": -0.242, "LDA": -0.536, "one-shot HSE06": -0.07, "HSE06": -0.077}, {"member": "5 layers", "r²SCAN+rVV10": -0.156, "r²SCAN": -0.191, "PBEsol": -0.238, "LDA": -0.533, "one-shot HSE06": -0.064}, {"member": "8 layers", "r²SCAN+rVV10": -0.156, "r²SCAN": -0.192, "PBEsol": -0.239, "LDA": -0.533, "one-shot HSE06": -0.066}], "agreement": {"margin": 0.02, "all methods": {"on_each_member's_sign": {"agree": 4, "disagree": 0}, "on_each_pair's_order": {"agree": 0, "disagree": 0, "too_close_to_tell": 6}}, "r²SCAN against r²SCAN+rVV10": {"on_each_member's_sign": {"agree": 4, "disagree": 0}, "on_each_pair's_order": {"agree": 0, "disagree": 0, "too_close_to_tell": 6}, "mean_difference": -0.0323, "mean_absolute_difference_as_percent_of_the_mean_size": 20.1, "mean_absolute_difference_in_changes_between_members_as_percent_of_their_mean_size": null}, "PBEsol against r²SCAN+rVV10": {"on_each_member's_sign": {"agree": 4, "disagree": 0}, "on_each_pair's_order": {"agree": 0, "disagree": 0, "too_close_to_tell": 6}, "mean_difference": -0.0807, "mean_absolute_difference_as_percent_of_the_mean_size": 50.3, "mean_absolute_difference_in_changes_between_members_as_percent_of_their_mean_size": null}, "LDA against r²SCAN+rVV10": {"on_each_member's_sign": {"agree": 4, "disagree": 0}, "on_each_pair's_order": {"agree": 0, "disagree": 0, "too_close_to_tell": 6}, "mean_difference": -0.376, "mean_absolute_difference_as_percent_of_the_mean_size": 234.0, "mean_absolute_difference_in_changes_between_members_as_percent_of_their_mean_size": null}, "one-shot HSE06 against r²SCAN+rVV10": {"on_each_member's_sign": {"agree": 4, "disagree": 0}, "on_each_pair's_order": {"agree": 0, "disagree": 0, "too_close_to_tell": 6}, "mean_difference": 0.0938, "mean_absolute_difference_as_percent_of_the_mean_size": 58.4, "mean_absolute_difference_in_changes_between_members_as_percent_of_their_mean_size": null}, "HSE06 against r²SCAN+rVV10": {"on_each_member's_sign": {"agree": 2, "disagree": 0}, "on_each_pair's_order": {"agree": 0, "disagree": 0, "too_close_to_tell": 1}, "mean_difference": 0.0895, "mean_absolute_difference_as_percent_of_the_mean_size": 54.2, "mean_absolute_difference_in_changes_between_members_as_percent_of_their_mean_size": null}}}, {"quantity": "the film's energy over the compound's usual crystal, against free H2O at 0 K, in meV per cation", "methods_and_checks": ["Single points, in VASP unless another code is named, on r²SCAN+rVV10 structures that the learned potential PET-MAD searched, at 0 K with static nuclei. One-shot HSE06 is HSE06's energy and levels on r²SCAN+rVV10's orbitals, without self-consistency. r²SCAN+rVV10's adsorption energies of water, with no vibrations, against 10 heats measured on oxides' powders: 39% off on average (our mark is 25%), and 10 are too large in size; the changes between them are 59% off (mark 50%), and 26 of 33 go the right way. This missed our marks. r²SCAN+rVV10's adsorption energies of water and ammonia, with no vibrations, against 6 from thermal desorption off single faces of TiO2 and MgO: 24% off on average (our mark is 25%), and 5 are too large in size; the changes between them are 40% off (mark 50%), and 6 of 6 go the right way. This met our marks. r²SCAN+rVV10's surface energies with water, against 7 measured on powders: 62% off on average (our mark is 25%), and 0 are too large in size; the changes between them are 92% off (mark 50%), and 13 of 17 go the right way. This missed our marks. A search with twice the effort, from another seed, found a lower form, by over 0.02 J/m², in 3 of 34 films with an ending or moved ions that keep their phase. The largest gain was 0.09 J/m², or 8% of their mean surface energy. The records give the forms so found, but a film with no such start may have missed as much."], "members": [{"member": "2 layers", "r²SCAN+rVV10": -125.7, "r²SCAN": -145.6, "PBEsol": -186.6, "LDA": -411.3, "one-shot HSE06": -50.6, "HSE06": -55.8}, {"member": "3 layers", "r²SCAN+rVV10": -82.7, "r²SCAN": -98.8, "PBEsol": -122.4, "LDA": -271.0, "one-shot HSE06": -35.6, "HSE06": -39.2}, {"member": "5 layers", "r²SCAN+rVV10": -47.2, "r²SCAN": -57.9, "PBEsol": -72.3, "LDA": -161.8, "one-shot HSE06": -19.5}, {"member": "8 layers", "r²SCAN+rVV10": -29.5, "r²SCAN": -36.4, "PBEsol": -45.4, "LDA": -101.1, "one-shot HSE06": -12.5}], "agreement": {"margin": 3.0, "all methods": {"on_each_member's_sign": {"agree": 4, "disagree": 0}, "on_each_pair's_order": {"agree": 6, "disagree": 0}}, "r²SCAN against r²SCAN+rVV10": {"on_each_member's_sign": {"agree": 4, "disagree": 0}, "on_each_pair's_order": {"agree": 6, "disagree": 0}, "mean_difference": -13.4, "mean_absolute_difference_as_percent_of_the_mean_size": 18.8, "mean_absolute_difference_in_changes_between_members_as_percent_of_their_mean_size": 13.7}, "PBEsol against r²SCAN+rVV10": {"on_each_member's_sign": {"agree": 4, "disagree": 0}, "on_each_pair's_order": {"agree": 6, "disagree": 0}, "mean_difference": -35.4, "mean_absolute_difference_as_percent_of_the_mean_size": 49.7, "mean_absolute_difference_in_changes_between_members_as_percent_of_their_mean_size": 46.2}, "LDA against r²SCAN+rVV10": {"on_each_member's_sign": {"agree": 4, "disagree": 0}, "on_each_pair's_order": {"agree": 6, "disagree": 0}, "mean_difference": -165.0, "mean_absolute_difference_as_percent_of_the_mean_size": 231.5, "mean_absolute_difference_in_changes_between_members_as_percent_of_their_mean_size": 220.8}, "one-shot HSE06 against r²SCAN+rVV10": {"on_each_member's_sign": {"agree": 4, "disagree": 0}, "on_each_pair's_order": {"agree": 6, "disagree": 0}, "mean_difference": 41.7, "mean_absolute_difference_as_percent_of_the_mean_size": 58.5, "mean_absolute_difference_in_changes_between_members_as_percent_of_their_mean_size": 59.8}, "HSE06 against r²SCAN+rVV10": {"on_each_member's_sign": {"agree": 2, "disagree": 0}, "on_each_pair's_order": {"agree": 1, "disagree": 0}, "mean_difference": 56.7, "mean_absolute_difference_as_percent_of_the_mean_size": 54.4, "mean_absolute_difference_in_changes_between_members_as_percent_of_their_mean_size": 61.4}}}, {"quantity": "the film's gap, in eV", "methods_and_checks": ["Single points, in VASP unless another code is named, on r²SCAN+rVV10 structures that the learned potential PET-MAD searched, at 0 K with static nuclei. One-shot HSE06 is HSE06's energy and levels on r²SCAN+rVV10's orbitals, without self-consistency. The crystals' ionisation energies in HSE06, one-shot or self-consistent, against 9 from photoemission on oxides and GaN: 7% off on average (our mark is 10%), and 3 are too large in size; the changes between them are 71% off (mark 50%), and 24 of 27 go the right way. This missed our marks. A search with twice the effort, from another seed, found a lower form, by over 0.02 J/m², in 3 of 34 films with an ending or moved ions that keep their phase. The largest gain was 0.09 J/m², or 8% of their mean surface energy. The records give the forms so found, but a film with no such start may have missed as much. With hydrogen on the faces, the levels depend on which of several nearly tied arrangements is lowest. In 33 of our first 94 watered films with several forms, those within 0.1 eV of each other differed by over 0.5 eV in the vacuum's step, and by up to 1.9 eV, or 30% of an ionisation energy. One-shot gaps are wider than self-consistent ones by 10% in TiO2, 32% in CeO2, and within 5% of them in our other compounds that had both."], "members": [{"member": "2 layers", "r²SCAN+rVV10": 5.08, "one-shot HSE06": 6.33, "HSE06": 6.14}, {"member": "3 layers", "r²SCAN+rVV10": 4.94, "one-shot HSE06": 6.17, "HSE06": 6.04}, {"member": "5 layers", "r²SCAN+rVV10": 4.71, "one-shot HSE06": 5.91}, {"member": "8 layers", "r²SCAN+rVV10": 4.62, "one-shot HSE06": 5.82}], "agreement": {"margin": 0.05, "all methods": {"on_each_member's_sign": {"agree": 4, "disagree": 0}, "on_each_pair's_order": {"agree": 6, "disagree": 0}}, "one-shot HSE06 against r²SCAN+rVV10": {"on_each_member's_sign": {"agree": 4, "disagree": 0}, "on_each_pair's_order": {"agree": 6, "disagree": 0}, "mean_difference": 1.22, "mean_absolute_difference_as_percent_of_the_mean_size": 25.2, "mean_absolute_difference_in_changes_between_members_as_percent_of_their_mean_size": 11.2}, "HSE06 against r²SCAN+rVV10": {"on_each_member's_sign": {"agree": 2, "disagree": 0}, "on_each_pair's_order": {"agree": 1, "disagree": 0}, "mean_difference": 1.08, "mean_absolute_difference_as_percent_of_the_mean_size": 21.6, "mean_absolute_difference_in_changes_between_members_as_percent_of_their_mean_size": 28.6}}}, {"quantity": "the crystal's ionisation energy through the film's faces, as their mean, in eV", "methods_and_checks": ["Single points, in VASP unless another code is named, on r²SCAN+rVV10 structures that the learned potential PET-MAD searched, at 0 K with static nuclei. One-shot HSE06 is HSE06's energy and levels on r²SCAN+rVV10's orbitals, without self-consistency. The crystals' ionisation energies in HSE06, one-shot or self-consistent, against 9 from photoemission on oxides and GaN: 7% off on average (our mark is 10%), and 3 are too large in size; the changes between them are 71% off (mark 50%), and 24 of 27 go the right way. This missed our marks. A search with twice the effort, from another seed, found a lower form, by over 0.02 J/m², in 3 of 34 films with an ending or moved ions that keep their phase. The largest gain was 0.09 J/m², or 8% of their mean surface energy. The records give the forms so found, but a film with no such start may have missed as much. With hydrogen on the faces, the levels depend on which of several nearly tied arrangements is lowest. In 33 of our first 94 watered films with several forms, those within 0.1 eV of each other differed by over 0.5 eV in the vacuum's step, and by up to 1.9 eV, or 30% of an ionisation energy. One-shot gaps are wider than self-consistent ones by 10% in TiO2, 32% in CeO2, and within 5% of them in our other compounds that had both."], "members": [{"member": "2 layers", "r²SCAN+rVV10": 6.4, "one-shot HSE06": 7.13, "HSE06": 7.12}, {"member": "3 layers", "r²SCAN+rVV10": 6.28, "one-shot HSE06": 7.02, "HSE06": 7.0}, {"member": "5 layers", "r²SCAN+rVV10": 6.3, "one-shot HSE06": 7.04}, {"member": "8 layers", "r²SCAN+rVV10": 6.32, "one-shot HSE06": 7.05}], "agreement": {"margin": 0.05, "all methods": {"on_each_member's_sign": {"agree": 4, "disagree": 0}, "on_each_pair's_order": {"agree": 3, "disagree": 0, "too_close_to_tell": 3}}, "one-shot HSE06 against r²SCAN+rVV10": {"on_each_member's_sign": {"agree": 4, "disagree": 0}, "on_each_pair's_order": {"agree": 3, "disagree": 0, "too_close_to_tell": 3}, "mean_difference": 0.735, "mean_absolute_difference_as_percent_of_the_mean_size": 11.6, "mean_absolute_difference_in_changes_between_members_as_percent_of_their_mean_size": 10.5}, "HSE06 against r²SCAN+rVV10": {"on_each_member's_sign": {"agree": 2, "disagree": 0}, "on_each_pair's_order": {"agree": 1, "disagree": 0}, "mean_difference": 0.72, "mean_absolute_difference_as_percent_of_the_mean_size": 11.4, "mean_absolute_difference_in_changes_between_members_as_percent_of_their_mean_size": 0.0}}}, {"quantity": "the energy of the change from the bare film, against free H2O at 0 K, in eV for each (H2O taken up)", "methods_and_checks": ["Single points, in VASP unless another code is named, on r²SCAN+rVV10 structures that the learned potential PET-MAD searched, at 0 K with static nuclei. One-shot HSE06 is HSE06's energy and levels on r²SCAN+rVV10's orbitals, without self-consistency. r²SCAN+rVV10's adsorption energies of water, with no vibrations, against 10 heats measured on oxides' powders: 39% off on average (our mark is 25%), and 10 are too large in size; the changes between them are 59% off (mark 50%), and 26 of 33 go the right way. This missed our marks. r²SCAN+rVV10's adsorption energies of water and ammonia, with no vibrations, against 6 from thermal desorption off single faces of TiO2 and MgO: 24% off on average (our mark is 25%), and 5 are too large in size; the changes between them are 40% off (mark 50%), and 6 of 6 go the right way. This met our marks. r²SCAN+rVV10's surface energies with water, against 7 measured on powders: 62% off on average (our mark is 25%), and 0 are too large in size; the changes between them are 92% off (mark 50%), and 13 of 17 go the right way. This missed our marks. A search with twice the effort, from another seed, found a lower form, by over 0.02 J/m², in 3 of 34 films with an ending or moved ions that keep their phase. The largest gain was 0.09 J/m², or 8% of their mean surface energy. The records give the forms so found, but a film with no such start may have missed as much."], "members": [{"member": "2 layers", "r²SCAN+rVV10": -1.401, "r²SCAN": -1.25, "PBEsol": -1.226, "LDA": -1.636, "one-shot HSE06": -1.055, "HSE06": -1.057}, {"member": "3 layers", "r²SCAN+rVV10": -1.417, "r²SCAN": -1.262, "PBEsol": -1.232, "LDA": -1.64, "one-shot HSE06": -1.065, "HSE06": -1.067}, {"member": "5 layers", "r²SCAN+rVV10": -1.43, "r²SCAN": -1.272, "PBEsol": -1.243, "LDA": -1.651, "one-shot HSE06": -1.073}, {"member": "8 layers", "r²SCAN+rVV10": -1.43, "r²SCAN": -1.272, "PBEsol": -1.244, "LDA": -1.652, "one-shot HSE06": -1.074}], "agreement": {"margin": 0.03, "all methods": {"on_each_member's_sign": {"agree": 4, "disagree": 0}, "on_each_pair's_order": {"agree": 0, "disagree": 0, "too_close_to_tell": 6}}, "r²SCAN against r²SCAN+rVV10": {"on_each_member's_sign": {"agree": 4, "disagree": 0}, "on_each_pair's_order": {"agree": 0, "disagree": 0, "too_close_to_tell": 6}, "mean_difference": 0.155, "mean_absolute_difference_as_percent_of_the_mean_size": 11.0, "mean_absolute_difference_in_changes_between_members_as_percent_of_their_mean_size": null}, "PBEsol against r²SCAN+rVV10": {"on_each_member's_sign": {"agree": 4, "disagree": 0}, "on_each_pair's_order": {"agree": 0, "disagree": 0, "too_close_to_tell": 6}, "mean_difference": 0.183, "mean_absolute_difference_as_percent_of_the_mean_size": 12.9, "mean_absolute_difference_in_changes_between_members_as_percent_of_their_mean_size": null}, "LDA against r²SCAN+rVV10": {"on_each_member's_sign": {"agree": 4, "disagree": 0}, "on_each_pair's_order": {"agree": 0, "disagree": 0, "too_close_to_tell": 6}, "mean_difference": -0.225, "mean_absolute_difference_as_percent_of_the_mean_size": 15.9, "mean_absolute_difference_in_changes_between_members_as_percent_of_their_mean_size": null}, "one-shot HSE06 against r²SCAN+rVV10": {"on_each_member's_sign": {"agree": 4, "disagree": 0}, "on_each_pair's_order": {"agree": 0, "disagree": 0, "too_close_to_tell": 6}, "mean_difference": 0.353, "mean_absolute_difference_as_percent_of_the_mean_size": 24.9, "mean_absolute_difference_in_changes_between_members_as_percent_of_their_mean_size": null}, "HSE06 against r²SCAN+rVV10": {"on_each_member's_sign": {"agree": 2, "disagree": 0}, "on_each_pair's_order": {"agree": 0, "disagree": 0, "too_close_to_tell": 1}, "mean_difference": 0.347, "mean_absolute_difference_as_percent_of_the_mean_size": 24.6, "mean_absolute_difference_in_changes_between_members_as_percent_of_their_mean_size": null}}}, {"quantity": "the mean surface stress, in N/m", "methods_and_checks": ["Single points, in VASP unless another code is named, on r²SCAN+rVV10 structures that the learned potential PET-MAD searched, at 0 K with static nuclei. One-shot HSE06 is HSE06's energy and levels on r²SCAN+rVV10's orbitals, without self-consistency. It hasn't been checked against measurements. A search with twice the effort, from another seed, found a lower form, by over 0.02 J/m², in 3 of 34 films with an ending or moved ions that keep their phase. The largest gain was 0.09 J/m², or 8% of their mean surface energy. The records give the forms so found, but a film with no such start may have missed as much."], "members": [{"member": "2 layers", "r²SCAN+rVV10": 0.4}, {"member": "3 layers", "r²SCAN+rVV10": 0.31}, {"member": "5 layers", "r²SCAN+rVV10": 0.33}, {"member": "8 layers", "r²SCAN+rVV10": 0.37}]}]}